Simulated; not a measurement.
{"formula": "AgSn2TeS3", "space_group": "R-3m", "property": "electronic permittivity and Born charges", "method": {"name": "HSE06 perturbation theory, with the ions held, on the structure from r²SCAN+rVV10", "program": "dft", "known_error": "In our tests of HSE06 on 19 crystals without moments, the electronic permittivity was typically 2% from the measured one, and at worst 35% too low."}, "notes": ["The indices and the reflectance, at normal incidence, hold well below the gap and above the vibrations, and the polarisability is by Clausius and Mossotti's relation. A single permittivity is a mean over directions, and the single index and the reflectance follow from the mean electronic permittivity. The principal indices are listed lowest first, and the birefringence is their spread.", "Tensors have x along a and y in the plane of a and b, and a Born tensor is that of the atom at its site's listed position, with a row for each direction of the field. An element's sites are numbered in the structure's order.", "The structure's stability wasn't tested in HSE06.", "The values leave out spin–orbit coupling.", "The remaining notes are on the crystal's structure and ground state.", "r²SCAN+rVV10 puts Cu's and Ag's filled d levels too high, so such a compound's gap is typically 0.6 to 1.1 eV too narrow, and can close."], "caution": "Some of these results are doubtful; see the notes after them.", "structure": {"cell": {"a": 7.841, "c": 20.267}, "sites": [["Ag", "6c", 0, 0, 0.4261], ["Sn", "3a", 0, 0, 0], ["Sn", "9d", 0.5, 0, 0.5], ["Te", "6c", 0, 0, 0.2597], ["S", "18h", 0.153, 0.847, 0.0982]], "relaxed_in": "r²SCAN+rVV10", "starting_structure": "a calculated one from the Alexandria database"}, "values": {"electronic_permittivity": 8.49, "refractive_index": 2.91, "principal_refractive_indices": [2.782, 2.978, 2.978], "birefringence": 0.196, "reflectance_below_the_gap": 0.239, "electronic_polarisability_Å3_per_formula_unit": 30.7, "electronic_permittivity_tensor": [[8.87, 0, 0], [0, 8.87, 0], [0, 0, 7.74]], "born_charges_e": [{"site": "Ag", "mean": 0.91, "tensor": [[0.95, 0, 0], [0, 0.95, 0], [0, 0, 0.84]]}, {"site": "Sn1", "mean": 4.05, "tensor": [[2.5, 0, 0], [0, 2.5, 0], [0, 0, 7.15]]}, {"site": "Sn2", "mean": 4.15, "tensor": [[3.51, 0, 0], [0, 5.96, -0.11], [0, -0.48, 2.98]]}, {"site": "Te", "mean": -1.86, "tensor": [[-2.1, 0, 0], [0, -2.1, 0], [0, 0, -1.39]]}, {"site": "S", "mean": -2.43, "tensor": [[-2.28, -0.21, -0.18], [-0.21, -2.52, 0.1], [-0.63, 0.36, -2.5]]}]}, "ground_state": {"method": "r²SCAN+rVV10", "program": "dft", "energy_above_hull_meV_per_atom": 60, "magnetic_order": "none"}, "notes_on_the_results": {"notes": ["The DFT code puts the error of ε∞ from its k-points at 0.13, or 1.5% of its mean, which is within the 5% that we allow.", "Where the gap without exact exchange is narrow or closed, as it is here, HSE06's electronic permittivity can be far off."]}, "run_times": {"this_property": ["HSE06 single point (14 atoms, 3×3×3 k-mesh): 26 s on 16 vCPUs (Intel Xeon).", "HSE06 DFPT permittivity and Born charges with their ground state (14 atoms, 3×3×3 k-mesh, 6×6×6 k-mesh for the field's response in a reduced basis, 2×2×2 k-mesh for the exact exchange in that response): 16 min on 32 vCPUs (Intel Xeon).", "Together these used 8.6 vCPU-hours."]}}